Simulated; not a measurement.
{"formula": "MgCdTe2", "space_group": "P3m1", "property": "point defect", "of": {"defect": "N on Te's site", "site": ["Te", "1b", "1/3", "2/3", 0.1175]}, "method": {"name": "r²SCAN+rVV10 supercell at one k-point, searched from several starting structures in PBEsol, corrected for its size, and set against HSE06's band edges", "program": "VASP 6.6.1, with our DFT code for the band edges and the permittivity, and pydefect 0.10.1 for the correction", "known_error": "Twenty-four acceptors' levels were 0.26 eV from measured ones on average, and mostly too deep; formation energies were 0.5 eV off for Schottky and Frenkel pairs, nearly all in halides, and a like calculation of neutral oxygen vacancies was 0.8 eV off."}, "notes": ["N₂ is taken as no richer than at 1000 K and 1 bar, and all else is at 0 K.", "Only the nearest neighbours are listed, so longer bonds may be left out.", "The remaining notes are on the crystal's structure and ground state.", "The gap in r²SCAN+rVV10 is typically 20 to 30% too narrow, by our tests.", "With spin–orbit coupling a gap in r²SCAN+rVV10 is usually too narrow, so it needn't be nearer the real one than the gap without."], "caution": "Some of these results are doubtful; see the notes after them.", "structure": {"cell": {"a": 4.584, "c": 7.483}, "sites": [["Mg", "1a", 0, 0, 0], ["Cd", "1b", "1/3", "2/3", 0.4951], ["Te", "1a", 0, 0, 0.6266], ["Te", "1b", "1/3", "2/3", 0.1175]], "relaxed_in": "r²SCAN+rVV10", "starting_structure": "a calculated one from the Alexandria database"}, "values": {"host_band_gap_eV": 2.22, "stable_charges": [0, -1], "transition_levels": [{"charges": "0/-1", "above_valence_band_eV": 0.15, "below_conduction_band_eV": 2.07, "kind": "shallow acceptor"}], "formation_energy_with_fermi_level_at_valence_band_top_eV": {"+1": 3.25, "0": 2.83, "-1": 2.98}, "formation_energy_with_fermi_level_in_mid_gap_eV": 1.87, "growth_for_these_energies": {"favours_the_defect": "most", "chemical_potentials_from_elements_at_0_K_eV": {"N": -1.03, "Te": -1.03}, "in_equilibrium_with": ["elemental Cd", "N₂ gas at 1000 K and 1 bar", "solid CdTe from the Materials Project"]}}, "ground_state": {"method": "r²SCAN+rVV10", "program": "our DFT code", "energy_above_hull_meV_per_atom": 4, "magnetic_order": "none"}, "notes_on_the_results": {"notes": ["Charges from +1 to −1 were calculated, in a supercell of 48 atoms whose images lie 11.8 Å apart. There, at one mean-value k-point, away from Γ, VASP relaxed ten defect structures with PBEsol, and then, with r²SCAN+rVV10, the best at each charge that the defect held. A relaxation stops, often at its first step in the second functional, once it is predicted to gain under 4 meV more in the first or 8 meV in the second, and that gain is counted. One that runs out of steps may have up to 50 meV left. The size correction (after Kumagai and Oba) uses a static permittivity of 8.5 to 8.7 by axis. Of two sites it is on the one that is lowest at a charge of −1, by 0.70 eV in PBEsol. Its other charges were started only there, and on another site its levels may differ.", "Aligned by the mean electrostatic potential, HSE06's valence-band top lies 0.24 eV below r²SCAN+rVV10's, and its conduction-band bottom 0.14 eV above r²SCAN+rVV10's, whose gap is 1.85 eV with the supercell's settings. These values leave out spin–orbit coupling, which narrows the ground state's gap by 0.25 eV. Unless it is said below, a deep level stays put while those edges move, so its depth changes by that edge's shift.", "The level (0/−1) is shallow: no deeper state of its hole was found by a search that began in PBEsol, and a hydrogen-like model with a calculated band mass of 0.8 free-electron masses binds it by roughly 0.15 eV. No positive state was found to be stable in the gap (though the crossing (+1/−1) lies only 0.13 eV inside the valence band).", "At a charge of −1, it has 3 Mg at 2.04 Å and 1 Cd at 2.22 Å, where Te had 3 Mg at 2.79 Å and 1 Cd at 2.83 Å, and 3 Mg atoms have moved 0.7 Å towards the defect's site.", "At a charge of +1 it or the atoms near it can rearrange, but the best such structure that was found misses being stable by 0.42 eV where it comes nearest: it has 3 Mg at 2.05 to 2.11 Å and 1 Te at 2.19 Å, where Te had 3 Mg at 2.79 Å and 1 Cd at 2.83 Å (of which 1 Cd is now 5.40 Å away), and lies 1.5 Å off the site, and one Cd atom has moved 1.2 Å away from the defect's site.", "These energies put the crystal 4 meV per atom above its competing phases of other formulas, which is within the functional's error, so it is taken as level with them, which narrows the chemical potentials' range or fixes them.", "Another form of this crystal is 1 meV per atom lower, so this one may be unstable to a distortion that this supercell can't hold."]}, "run_times": {"this_property": ["Our DFT code, r²SCAN single point, 2 runs (4 atoms): 5 s (75 k-points) and 7 s (320 k-points) on 4 vCPUs (AMD EPYC).", "Our DFT code, r²SCAN single point with band energies, 3 runs (4 atoms): from 5 s (75 k-points, bands at 7 k-points) to 9 s (75 k-points, bands at 68 k-points) on 4 vCPUs (AMD EPYC), summing to 22 s.", "Our DFT code, HSE06 single point with band energies (4 atoms, 75 k-points, bands at 1 k-point): 17 s on 16 vCPUs (AMD EPYC).", "Our DFT code, r²SCAN DFPT Γ-point phonons, permittivity and Born charges with their ground state (4 atoms, 144 k-points, further k-points of its own for the field's response): 69 s on 4 vCPUs (AMD EPYC).", "pydefect, finite-size charge corrections, 12 runs: 2 to 3 s each on 4 vCPUs, summing to 30 s.", "Its runs, timed or not, include those on the perfect crystal, and any on an element, but not those behind its hull of competing phases."]}}